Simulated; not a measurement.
{"formula": "AgFeO4", "space_group": "P-1", "property": "Bader charges", "method": {"name": "r²SCAN+U (U = 2.5 eV on Fe), with Bader's analysis of the density", "program": "our DFT code", "known_error": "In our tests on over 100 crystals, our DFT code's and VASP's mean charges of an element differed by 0.01 e in the median, and by about 0.3 e at most, in perchlorates, where our DFT code's match a calculation with all the electrons."}, "notes": ["Sites are numbered by element in the order of the structure's list, and are given only where an element's atoms differ by 0.05 e or more.", "A Bader charge is not an oxidation state: in a salt it's usually smaller, and in an alloy it also counts how the atoms share the space.", "Our own script averages the atoms' charges, and gives any maximum of the density on a bond between two like atoms of a non-metal or metalloid to those atoms.", "Electrons between the atoms, as in an electride, count as an atom's unless the density has a maximum there.", "The remaining notes are on the crystal's structure and ground state.", "A non-collinear magnetic order, of which none was calculated, may be lower.", "The crystal's O₂ or O₃ groups have unpaired electrons, which r²SCAN+U spreads into a band. The superoxides of K, Rb and Cs are really insulators (Kováčik et al., 2012, arXiv:1206.1423), and this crystal may well be one too.", "r²SCAN+U can choose the wrong magnetic order, or give one to a crystal that really has none."], "caution": "The crystal's structure or ground state is in some doubt; see the notes after the results.", "structure": {"cell": {"a": 4.746, "b": 5.086, "c": 6.35, "alpha": 84.97, "beta": 68.75, "gamma": 89.14}, "sites": [["Ag", "2i", 0.1767, 0.3724, 0.1474], ["Fe", "2i", 0.4782, 0.234, 0.6049], ["O", "2i", 0.0512, 0.9665, 0.8989], ["O", "2i", 0.2245, 0.524, 0.615], ["O", "2i", 0.3246, 0.0754, 0.4173], ["O", "2i", 0.4479, 0.6971, 0.1345]], "relaxed_in": "r²SCAN+U (U = 2.5 eV on Fe)", "starting_structure": "a calculated one from the Alexandria database"}, "values": {"mean_charges_e": {"Ag": 1.13, "Fe": 1.93, "O": -0.76}, "charges_of_unlike_sites_e": {"O1": -0.21, "O2": -1.02, "O3": -0.93, "O4": -0.9}, "mean_basin_volumes_Å3": {"Ag": 14.8, "Fe": 7.4, "O": 12.2}}, "ground_state": {"method": "r²SCAN+U", "program": "our DFT code", "energy_above_hull_meV_per_atom": 173, "magnetic_order": "antiferromagnetic"}, "notes_on_the_results": {"notes": ["The remaining notes are on the crystal's structure and ground state.", "The crystal holds O₂ or O₃ units that are hardly reduced. They gain from oxygen's fitted energy without having reacted, so it looks more stable than it is."]}, "run_times": {"this_property": ["Our DFT code, r²SCAN+U single point with Bader charges (24 atoms, 350 k-points, spin-polarised): 97 s on 16 vCPUs (AMD EPYC)."]}}